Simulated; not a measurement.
{"property": "energy of a planar fault in a random alloy", "host": "GaN", "host_structure": "wurtzite", "alloy": "Ga(1−x)Sc(x)N at x = 0.25", "fault": "I2 stacking fault on (0 0 0 1)", "series": ["The I2 stacking fault on (0 0 0 1) in wurtzite Ga(1−x)Sc(x)N"], "definition": "The energy is the excess over the same cell before it slips, for each unit of area. It's the mean over six planes, each slipped in turn in its three directions, with no atoms changing places, and so with no segregation. The alloy is taken as random, in the host's structure, and needn't be stable so.", "method": "r²SCAN, with plane waves and PAW, in a leaning periodic cell of 144 atoms with no vacuum, and one fault in its 16 Å. The cell is a special quasirandom one of our own making, with as many guests in each plane, annealed so that their pairs, and the changes in those on slipping, are near a random alloy's. Its volume and c/a and atoms were relaxed. After each slip the atoms and the cell's height relaxed again. The plane waves faded out smoothly about a cutoff of 510 eV, with Gaussian smearing of 0.02 eV, and energies are taken to zero width. It was relaxed on 2×2×1 k-points, and its energy is on 3×3×2. The DFT code's search for lower electronic states ran on each final structure, and included magnetic ones. HSE06 and PBEsol repeated every slip as single points on r²SCAN's structures, at 480 and 480 eV. The structures were scaled by 1.000 for PBEsol, which brings the pure host to that functional's own volume. HSE06 took the coarser mesh, and its energies add r²SCAN's change from that to the finer one. There is no spin–orbit coupling, and no vibration or temperature. r²SCAN took 3 such cells, from different seeds, and the energy is their mean. The other methods took the first alone, and add r²SCAN's change from that to the mean. The details below are the first's.", "known_errors": "The changes from the pure host missed their check against six measured alloys, of Cu, Ag, Ni and Ge. All fell, as measured, but five fell too far, and the median error was 91% (19 mJ/m²). In Cu that can take the energy below zero, where the measured ones stay positive. The one semiconductor was GeSi, whose measured change is within its own error. Real alloys needn't be random. Denser k-meshes moved three metallic alloys' energies by about 2 mJ/m² or less, which is up to a third of a small one. Six pure metals in this short cell were within 3 mJ/m² of their own records, which is 16% for Ag. Dilute cells from different seeds can be alike, and then understate the error.", "fault_energy_mJ_per_m2": {"r2SCAN": 191, "HSE06": 211, "PBEsol": 180}, "agreement": "The methods agree on the sign. They span 31, or 16% of their mean size.", "by_cell_r2SCAN_mJ_per_m2": [191, 193, 190], "by_slip_mJ_per_m2": {"r2SCAN": [204, 205, 214, 202, 181, 195, 172, 192, 196, 177, 177, 142, 204, 202, 179, 199, 202, 198], "HSE06": [222, 223, 232, 220, 200, 212, 192, 211, 215, 197, 197, 164, 222, 220, 198, 219, 221, 217], "PBEsol": [190, 193, 204, 190, 167, 187, 159, 183, 186, 168, 169, 130, 193, 192, 165, 181, 186, 185]}, "standard_deviation_of_single_slips_r2SCAN_mJ_per_m2": 17.2, "at_the_fault_r2SCAN": {"on_the_coarser_mesh_mJ_per_m2": 194, "expansion_along_the_normal_ang": 0.078, "bonds_across_a_plane": {"Ga–N": {"count": 27.0, "mean_ang": 1.967}, "N–Sc": {"count": 9.0, "mean_ang": 2.079}}}, "before_the_slip_r2SCAN": {"a_ang": 3.273, "c_ang": 5.207, "a_over_the_host's": 1.028, "bonds_in_the_cell": {"Ga–N": {"count": 216.0, "mean_ang": 1.96}, "N–Sc": {"count": 72.0, "mean_ang": 2.078}}, "mean_bader_charges_e": {"Ga": 1.65, "Sc": 1.9, "N": -1.71}, "cell_ang": [[9.819, -5.669, 0.0], [0.0, 11.338, 0.0], [0.0, 0.0, 15.621]], "atoms_ang": ["Ga 1.598 0.909 0.304", "Ga 3.200 3.808 0.339", "Ga 4.874 0.969 0.310", "Sc 6.591 3.790 0.233", "Sc 8.231 0.932 0.231", "Ga 0.075 9.468 0.329", "Ga 1.673 6.636 0.340", "Ga 3.210 -1.894 0.318", "Ga 4.894 6.662 0.294", "Sc 6.577 -1.976 0.267", "Ga 8.224 -4.761 0.318", "Ga 0.038 3.737 0.367", "N 1.502 0.838 2.260", "N 3.173 3.850 2.291", "N 5.008 1.014 2.246", "N 6.668 3.731 2.291", "N 8.205 0.921 2.340", "N -0.015 9.425 2.286", "N 1.623 6.646 2.325", "N 3.141 -1.906 2.259", "N 4.921 6.809 2.247", "N 6.675 -1.939 2.342", "N 8.164 -4.766 2.304", "N -0.011 3.746 2.380", "Sc 3.220 1.861 2.837", "Sc 4.950 4.800 2.798", "Ga 6.598 1.898 2.934", "Ga 8.217 4.696 2.927", "Ga -0.034 7.578 2.917", "Ga 1.572 -0.996 2.930", "Ga 3.272 7.611 2.905", "Sc 4.918 -0.963 2.848", "Ga 6.588 -3.771 2.948", "Ga 8.188 -0.925 2.971", "Ga -0.035 1.811 2.938", "Ga 1.599 4.765 2.893", "N 3.271 1.767 4.910", "N 5.026 4.807 4.876", "N 6.484 1.932 4.905", "N 8.186 4.700 4.888", "N -0.121 7.635 4.866", "N 1.635 -1.026 4.898", "N 3.405 7.637 4.855", "N 4.888 -0.925 4.938", "N 6.589 -3.760 4.929", "N 8.068 -0.846 4.970", "N 0.018 1.724 4.930", "N 1.667 4.757 4.827", "Ga 1.684 0.826 5.522", "Sc 3.335 3.768 5.494", "Ga 4.915 0.923 5.546", "Ga 6.560 3.806 5.521", "Ga 8.112 1.051 5.525", "Ga -0.027 9.463 5.527", "Sc 1.641 6.698 5.459", "Ga 3.302 -1.878 5.536", "Ga 4.947 6.640 5.521", "Ga 6.479 -1.870 5.522", "Ga 8.164 -4.799 5.509", "Sc -0.007 3.766 5.420", "N 1.792 0.830 7.490", "N 3.295 3.769 7.575", "N 4.938 0.950 7.519", "N 6.515 3.801 7.500", "N 8.166 1.142 7.497", "N 0.011 9.461 7.490", "N 1.623 6.643 7.541", "N 3.277 -1.922 7.504", "N 4.786 6.545 7.487", "N 6.410 -1.872 7.476", "N 8.128 -4.857 7.452", "N 0.093 3.831 7.508", "Ga 3.323 1.886 8.117", "Ga 4.897 4.711 8.161", "Ga 6.508 1.958 8.131", "Ga 8.174 4.660 8.119", "Ga 0.021 7.607 8.129", "Ga 1.663 -1.016 8.112", "Ga 3.246 7.551 8.130", "Ga 4.853 -0.921 8.147", "Sc 6.485 -3.819 8.158", "Sc 8.137 -0.870 8.005", "Sc 0.036 1.810 7.993", "Ga 1.699 4.771 8.135", "N 3.322 1.956 10.065", "N 4.933 4.750 10.160", "N 6.458 1.981 10.090", "N 8.192 4.675 10.090", "N 0.085 7.576 10.083", "N 1.647 -1.072 10.057", "N 3.297 7.562 10.088", "N 4.864 -0.917 10.155", "N 6.536 -3.794 10.298", "N 8.073 -0.945 10.081", "N -0.055 1.802 10.053", "N 1.736 4.796 10.084", "Sc 1.662 0.890 10.714", "Ga 3.282 3.797 10.715", "Ga 4.888 1.023 10.716", "Ga 6.556 3.809 10.754", "Sc 8.160 0.995 10.750", "Ga 0.029 9.417 10.713", "Ga 1.682 6.636 10.723", "Ga 3.248 -1.938 10.726", "Ga 4.856 6.618 10.750", "Ga 6.510 -1.856 10.757", "Ga 8.213 -4.797 10.725", "Sc -0.004 3.769 10.658", "N 1.662 0.914 12.805", "N 3.124 3.730 12.686", "N 4.882 1.114 12.673", "N 6.656 3.784 12.737", "N 8.219 0.956 12.856", "N 0.041 9.413 12.673", "N 1.605 6.582 12.699", "N 3.161 -1.946 12.677", "N 4.762 6.649 12.682", "N 6.607 -1.784 12.735", "N 8.351 -4.817 12.666", "N 0.007 3.745 12.754", "Ga 3.228 1.917 13.377", "Sc 4.836 4.705 13.312", "Ga 6.548 1.907 13.317", "Ga 8.300 4.700 13.320", "Ga 0.055 7.578 13.349", "Ga 1.611 -0.970 13.345", "Ga 3.188 7.558 13.336", "Sc 4.844 -0.876 13.300", "Sc 6.588 -3.822 13.157", "Ga 8.252 -0.953 13.354", "Ga 0.043 1.871 13.370", "Ga 1.581 4.721 13.353", "N 3.225 1.915 15.371", "N 4.803 4.769 15.420", "N 6.456 1.829 15.244", "N 8.348 4.749 15.269", "N 0.142 7.635 15.299", "N 1.649 -0.936 15.295", "N 3.270 7.578 15.301", "N 4.821 -0.921 15.399", "N 6.579 -3.952 15.249", "N 8.298 -1.040 15.296", "N 0.010 1.886 15.342", "N 1.608 4.748 15.340"]}, "run_times": ["r²SCAN relaxation of the perfect crystal, in the DFT code (4 atoms): 12 s on 8 vCPUs (AMD EPYC).", "r²SCAN relaxation and single point of the perfect alloy, in the DFT code, 3 runs (144 atoms): 623 to 954 s each on 16 vCPUs (AMD EPYC).", "r²SCAN relaxation and single point of the alloy, slipped on one plane, in the DFT code, 54 runs (144 atoms): 400 to 1,023 s each on 16 vCPUs (AMD EPYC).", "HSE06 single points on r²SCAN's structures, in the DFT code (144 atoms): 272 s on one H100.", "PBEsol search for the perfect crystal's volume, in the DFT code (4 atoms): 4 s on 8 vCPUs (AMD EPYC).", "PBEsol single points on r²SCAN's structures, in the DFT code, 19 runs (144 atoms): 146 to 209 s each on 16 vCPUs (AMD EPYC)."]}